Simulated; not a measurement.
{"material": "Tl(0001) on TaSi₂(10−11) (C40 structure)", "family": "metal films on silicides and a germanide", "design": {"metal": "Tl(0001)", "substrate": "TaSi2(10-11)"}, "interface": "Tl(0001) on TaSi₂(10−11) (C40 structure)", "metal_structure": "hcp", "model": "A clean film on a clean face, at 0 K. It is strained to a common cell with at least six of its atoms to a layer, and never to a smaller one or a multiple of that, even where the two lattices match, so it usually meets the face at many different sites. The work of adhesion is the work to part them, or twice the metal's surface energy if that is less. The contact angle follows from it by the Young–Dupré equation.", "method": "r²SCAN+rVV10 with PAW at 450 eV, in the DFT code. The learned potential PET-MAD searched for the face's reconstruction and the film's placing, and DFT relaxed the lowest that it found, with the ceramic's lower half held and the film's outer layers rigid. There is no dipole correction. Each material's crystal and surface energy, and an insulator's band edges, were calculated once beforehand, and aren't among this design's timed runs.", "check_against_measurements": {"summary": "No measurement of wetting was found for these crystals, so the values are unchecked. On insulating oxides and halides, the same method's changes were 0.73 J/m² off, against 0.84 for predicting none.", "properties": {}}, "work_of_adhesion_J_per_m2": 0.94, "work_to_part_J_per_m2": 1.35, "work_to_part_before_sides_relax_J_per_m2": 1.5, "work_to_part_by_PET_MAD_J_per_m2": 1.15, "given_back_as_sides_relax_J_per_m2": {"film": 0.13, "ceramic": 0.02}, "contact_angle_degrees": 0, "metal_surface_energy_J_per_m2": 0.47, "ceramic_surface_energy_mean_of_both_faces_J_per_m2": 2.44, "first_layer_above_highest_ceramic_atom_angstrom": 2.02, "first_layer_to_nearest_ceramic_atom": {"Tl–Si": {"least_angstrom": 2.7, "mean_angstrom": 3.02, "film_atoms": 14, "film_atoms_near_the_least": 8, "near_means_within_angstrom": 0.35}, "Tl–Ta": {"least_angstrom": 2.92, "mean_angstrom": 3.33, "film_atoms": 14, "film_atoms_near_the_least": 8, "near_means_within_angstrom": 0.35}}, "in_the_top_angstrom_of_a_cell_of_the_bare_face": "2 Si and 1 Ta", "area_angstrom2": 147.7, "film_principal_strains": [0.0327, -0.0309], "angle_as_laid_between_film_shortest_in_plane_bond_and_face_shortest_repeat_degrees": 18.0, "k_mesh": [3, 2, 1], "crystals": ["TaSi₂ is indexed in P6422, with a = 4.767 Å, c = 6.556 Å, as DFT relaxed it. It started from the Crystallography Open Database's entry 1532207, which PET-MAD relaxed first."], "structure_relaxed_by_PET_MAD": {"cell_angstrom": [[2.803, -9.112, 0.0], [14.809, 4.556, 0.0], [0.0, 0.0, 31.473]], "elements": ["Si", "Si", "Si", "Si", "Si", "Si", "Si", "Si", "Si", "Si", "Si", "Si", "Si", "Si", "Si", "Si", "Ta", "Ta", "Ta", "Ta", "Ta", "Ta", "Ta", "Ta", "Ta", "Ta", "Ta", "Ta", "Si", "Si", "Si", "Si", "Si", "Si", "Si", "Si", "Si", "Si", "Si", "Si", "Si", "Si", "Si", "Si", "Si", "Si", "Si", "Si", "Si", "Si", "Si", "Si", "Ta", "Ta", "Ta", "Ta", "Ta", "Ta", "Ta", "Ta", "Ta", "Ta", "Ta", "Ta", "Si", "Si", "Si", "Si", "Si", "Si", "Si", "Si", "Si", "Si", "Si", "Si", "Si", "Si", "Si", "Si", "Si", "Si", "Si", "Si", "Si", "Si", "Si", "Si", "Ta", "Ta", "Ta", "Ta", "Ta", "Ta", "Ta", "Ta", "Ta", "Ta", "Ta", "Ta", "Si", "Si", "Si", "Si", "Si", "Si", "Si", "Si", "Tl", "Tl", "Tl", "Tl", "Tl", "Tl", "Tl", "Tl", "Tl", "Tl", "Tl", "Tl", "Tl", "Tl", "Tl", "Tl", "Tl", "Tl", "Tl", "Tl", "Tl", "Tl", "Tl", "Tl", "Tl", "Tl", "Tl", "Tl", "Tl", "Tl", "Tl", "Tl", "Tl", "Tl", "Tl", "Tl", "Tl", "Tl", "Tl", "Tl", "Tl", "Tl", "Tl", "Tl", "Tl", "Tl", "Tl", "Tl", "Tl", "Tl", "Tl", "Tl", "Tl", "Tl", "Tl", "Tl"], "positions_angstrom": [[8.347, -3.622, 5.619], [15.051, 0.934, 5.619], [6.946, 0.934, 5.619], [16.452, -3.622, 5.619], [6.411, -4.965, 5.5], [13.115, -0.409, 5.5], [5.01, -0.409, 5.5], [14.517, -4.965, 5.5], [3.077, -3.959, 6.242], [9.78, 0.596, 6.242], [4.478, -8.515, 6.242], [11.182, -3.959, 6.242], [5.642, -2.119, 6.922], [12.346, 2.437, 6.922], [7.044, -6.675, 6.922], [13.748, -2.119, 6.922], [8.024, -1.247, 6.799], [14.727, 3.309, 6.799], [9.425, -5.803, 6.799], [16.129, -1.247, 6.799], [3.158, -1.491, 7.307], [12.664, -6.047, 7.307], [4.559, -6.047, 7.307], [11.263, -1.491, 7.307], [7.01, -4.055, 8.021], [13.713, 0.501, 8.021], [5.608, 0.501, 8.021], [15.115, -4.055, 8.021], [1.387, -3.316, 7.916], [8.09, 1.24, 7.916], [2.788, -7.872, 7.916], [9.492, -3.316, 7.916], [4.466, -3.614, 8.404], [11.17, 0.942, 8.404], [3.064, 0.942, 8.404], [12.571, -3.614, 8.404], [1.318, -0.78, 9.058], [10.825, -5.336, 9.058], [2.72, -5.336, 9.058], [9.424, -0.78, 9.058], [6.997, -1.497, 9.158], [13.701, 3.059, 9.158], [8.398, -6.053, 9.158], [15.102, -1.497, 9.158], [4.551, -1.086, 9.733], [14.058, -5.642, 9.733], [5.953, -5.642, 9.733], [12.656, -1.086, 9.733], [8.41, -3.706, 10.234], [15.113, 0.849, 10.234], [7.008, 0.849, 10.234], [16.515, -3.706, 10.234], [2.772, -2.887, 10.262], [9.476, 1.668, 10.262], [4.174, -7.443, 10.262], [10.878, -2.887, 10.262], [5.93, -3.161, 10.848], [12.635, 1.391, 10.859], [4.532, 1.392, 10.847], [14.039, -3.164, 10.851], [8.388, -1.149, 11.444], [15.094, 3.397, 11.448], [9.797, -5.707, 11.444], [16.496, -1.16, 11.452], [2.776, -0.442, 11.484], [12.289, -4.994, 11.46], [4.179, -4.997, 11.448], [10.877, -0.44, 11.484], [5.902, -0.667, 11.977], [15.411, -5.225, 11.977], [7.306, -5.218, 11.962], [14.007, -0.67, 11.969], [4.124, -2.393, 12.544], [10.826, 2.151, 12.552], [5.534, -6.957, 12.537], [12.214, -2.4, 12.543], [1.695, -3.136, 12.612], [8.41, 1.388, 12.616], [3.117, -7.727, 12.607], [9.788, -3.113, 12.613], [7.356, -2.7, 13.308], [14.081, 1.834, 13.311], [5.962, 1.831, 13.262], [15.482, -2.735, 13.297], [1.76, -0.753, 14.04], [11.225, -5.312, 13.828], [3.131, -5.345, 13.822], [9.84, -0.728, 14.048], [5.532, -4.493, 13.698], [12.236, 0.055, 13.723], [4.137, 0.053, 13.729], [13.635, -4.506, 13.72], [7.333, -0.221, 14.336], [14.072, 4.326, 14.322], [8.743, -4.771, 14.287], [15.457, -0.239, 14.311], [3.143, -2.877, 14.83], [9.819, 1.78, 14.86], [4.534, -7.344, 14.829], [11.22, -2.826, 14.846], [5.512, -1.964, 14.878], [12.23, 2.625, 14.819], [6.932, -6.504, 14.801], [13.614, -1.985, 14.778], [8.707, -2.362, 15.423], [15.438, 2.17, 15.411], [7.286, 2.261, 15.352], [16.832, -2.339, 15.384], [15.406, -4.124, 17.228], [16.814, -10.022, 17.356], [14.49, -7.608, 17.41], [18.834, -3.356, 17.661], [17.159, -0.215, 17.349], [17.509, -6.563, 18.001], [22.576, -3.322, 17.211], [20.421, -0.148, 16.919], [20.95, -6.037, 17.442], [26.072, -3.428, 17.655], [23.833, -0.141, 17.468], [24.513, -6.253, 17.581], [27.155, -0.193, 16.945], [28.316, -6.17, 17.636], [16.052, -5.589, 20.546], [14.088, -2.722, 20.207], [14.961, -8.926, 20.389], [19.63, -5.368, 20.425], [17.43, -2.414, 20.339], [18.367, -8.649, 20.433], [22.998, -5.119, 20.38], [20.944, -2.127, 20.257], [21.748, -8.366, 20.283], [26.465, -4.891, 20.479], [24.33, -1.959, 20.307], [22.295, 1.038, 20.386], [27.616, -1.434, 20.163], [25.633, 1.308, 20.444], [16.035, -3.91, 23.215], [16.779, -10.093, 23.215], [14.72, -7.164, 23.215], [19.408, -3.585, 23.215], [17.349, -0.656, 23.215], [18.094, -6.839, 23.215], [22.782, -3.259, 23.215], [20.723, -0.33, 23.215], [21.467, -6.513, 23.215], [26.156, -2.934, 23.215], [24.097, -0.005, 23.215], [24.841, -6.188, 23.215], [27.47, 0.32, 23.215], [28.214, -5.862, 23.215], [16.283, -5.971, 25.973], [14.224, -3.042, 25.973], [14.968, -9.225, 25.973], [19.656, -5.646, 25.973], [17.597, -2.717, 25.973], [18.342, -8.9, 25.973], [23.03, -5.32, 25.973], [20.971, -2.391, 25.973], [21.715, -8.574, 25.973], [26.404, -4.995, 25.973], [24.345, -2.066, 25.973], [22.286, 0.863, 25.973], [27.718, -1.74, 25.973], [25.659, 1.188, 25.973]]}, "structure_relaxed_by_DFT": {"cell_angstrom": [[2.803, -9.112, 0.0], [14.809, 4.556, 0.0], [0.0, 0.0, 31.473]], "elements": ["Si", "Si", "Si", "Si", "Si", "Si", "Si", "Si", "Si", "Si", "Si", "Si", "Si", "Si", "Si", "Si", "Ta", "Ta", "Ta", "Ta", "Ta", "Ta", "Ta", "Ta", "Ta", "Ta", "Ta", "Ta", "Si", "Si", "Si", "Si", "Si", "Si", "Si", "Si", "Si", "Si", "Si", "Si", "Si", "Si", "Si", "Si", "Si", "Si", "Si", "Si", "Si", "Si", "Si", "Si", "Ta", "Ta", "Ta", "Ta", "Ta", "Ta", "Ta", "Ta", "Ta", "Ta", "Ta", "Ta", "Si", "Si", "Si", "Si", "Si", "Si", "Si", "Si", "Si", "Si", "Si", "Si", "Si", "Si", "Si", "Si", "Si", "Si", "Si", "Si", "Si", "Si", "Si", "Si", "Ta", "Ta", "Ta", "Ta", "Ta", "Ta", "Ta", "Ta", "Ta", "Ta", "Ta", "Ta", "Si", "Si", "Si", "Si", "Si", "Si", "Si", "Si", "Tl", "Tl", "Tl", "Tl", "Tl", "Tl", "Tl", "Tl", "Tl", "Tl", "Tl", "Tl", "Tl", "Tl", "Tl", "Tl", "Tl", "Tl", "Tl", "Tl", "Tl", "Tl", "Tl", "Tl", "Tl", "Tl", "Tl", "Tl", "Tl", "Tl", "Tl", "Tl", "Tl", "Tl", "Tl", "Tl", "Tl", "Tl", "Tl", "Tl", "Tl", "Tl", "Tl", "Tl", "Tl", "Tl", "Tl", "Tl", "Tl", "Tl", "Tl", "Tl", "Tl", "Tl", "Tl", "Tl"], "positions_angstrom": [[8.347, -3.622, 5.619], [15.051, 0.934, 5.619], [6.946, 0.934, 5.619], [16.452, -3.622, 5.619], [6.411, -4.965, 5.5], [13.115, -0.409, 5.5], [5.01, -0.409, 5.5], [14.517, -4.965, 5.5], [3.077, -3.959, 6.242], [9.78, 0.596, 6.242], [4.478, -8.515, 6.242], [11.182, -3.959, 6.242], [5.642, -2.119, 6.922], [12.346, 2.437, 6.922], [7.044, -6.675, 6.922], [13.748, -2.119, 6.922], [8.024, -1.247, 6.799], [14.727, 3.309, 6.799], [9.425, -5.803, 6.799], [16.129, -1.247, 6.799], [3.158, -1.491, 7.307], [12.664, -6.047, 7.307], [4.559, -6.047, 7.307], [11.263, -1.491, 7.307], [7.01, -4.055, 8.021], [13.713, 0.501, 8.021], [5.608, 0.501, 8.021], [15.115, -4.055, 8.021], [1.387, -3.316, 7.916], [8.09, 1.24, 7.916], [2.788, -7.872, 7.916], [9.492, -3.316, 7.916], [4.466, -3.614, 8.404], [11.17, 0.942, 8.404], [3.064, 0.942, 8.404], [12.571, -3.614, 8.404], [1.318, -0.78, 9.058], [10.825, -5.336, 9.058], [2.72, -5.336, 9.058], [9.424, -0.78, 9.058], [6.997, -1.497, 9.158], [13.701, 3.059, 9.158], [8.398, -6.053, 9.158], [15.102, -1.497, 9.158], [4.551, -1.086, 9.733], [14.058, -5.642, 9.733], [5.953, -5.642, 9.733], [12.656, -1.086, 9.733], [8.41, -3.706, 10.234], [15.113, 0.849, 10.234], [7.008, 0.849, 10.234], [16.515, -3.706, 10.234], [2.772, -2.887, 10.262], [9.476, 1.668, 10.262], [4.174, -7.443, 10.262], [10.878, -2.887, 10.262], [5.939, -3.158, 10.856], [12.643, 1.397, 10.863], [4.535, 1.395, 10.852], [14.043, -3.162, 10.861], [8.402, -1.147, 11.491], [15.106, 3.401, 11.495], [9.808, -5.704, 11.481], [16.506, -1.157, 11.49], [2.799, -0.437, 11.497], [12.304, -4.989, 11.481], [4.196, -4.99, 11.477], [10.902, -0.431, 11.484], [5.898, -0.665, 11.974], [15.404, -5.224, 11.978], [7.299, -5.215, 11.962], [14.002, -0.666, 11.973], [4.143, -2.381, 12.541], [10.837, 2.174, 12.543], [5.54, -6.934, 12.531], [12.238, -2.38, 12.538], [1.721, -3.154, 12.634], [8.419, 1.401, 12.63], [3.122, -7.716, 12.629], [9.819, -3.138, 12.626], [7.375, -2.719, 13.337], [14.088, 1.812, 13.332], [5.977, 1.818, 13.286], [15.485, -2.746, 13.324], [1.766, -0.797, 13.921], [11.249, -5.346, 13.844], [3.157, -5.363, 13.852], [9.844, -0.78, 13.893], [5.555, -4.484, 13.731], [12.252, 0.069, 13.732], [4.16, 0.07, 13.746], [13.653, -4.49, 13.75], [7.36, -0.218, 14.32], [14.094, 4.324, 14.314], [8.772, -4.774, 14.279], [15.479, -0.244, 14.302], [3.178, -2.889, 14.842], [9.858, 1.72, 14.86], [4.566, -7.392, 14.839], [11.251, -2.847, 14.852], [5.527, -1.948, 14.88], [12.248, 2.621, 14.83], [6.954, -6.512, 14.812], [13.619, -1.949, 14.836], [8.747, -2.34, 15.418], [15.463, 2.165, 15.392], [7.296, 2.241, 15.358], [16.849, -2.355, 15.4], [15.408, -4.1, 17.286], [16.905, -10.056, 17.497], [14.481, -7.618, 17.428], [18.79, -3.504, 17.622], [17.18, -0.163, 17.315], [17.447, -6.624, 17.94], [22.714, -3.381, 17.238], [20.429, -0.351, 17.071], [20.96, -6.053, 17.455], [26.147, -3.581, 17.584], [23.89, -0.188, 17.483], [24.529, -6.401, 17.603], [27.174, -0.25, 16.954], [28.427, -6.245, 17.629], [16.07, -5.617, 20.476], [14.138, -2.802, 20.216], [14.98, -8.995, 20.314], [19.61, -5.37, 20.329], [17.454, -2.38, 20.203], [18.36, -8.658, 20.334], [22.985, -5.155, 20.268], [20.983, -2.138, 20.116], [21.779, -8.34, 20.198], [26.492, -5.001, 20.384], [24.379, -2.073, 20.237], [22.354, 0.955, 20.366], [27.667, -1.533, 20.139], [25.711, 1.193, 20.306], [16.0, -3.867, 23.041], [16.745, -10.05, 23.041], [14.686, -7.121, 23.041], [19.374, -3.542, 23.041], [17.315, -0.613, 23.041], [18.059, -6.796, 23.041], [22.748, -3.216, 23.041], [20.689, -0.288, 23.041], [21.433, -6.47, 23.041], [26.121, -2.891, 23.041], [24.062, 0.038, 23.041], [24.807, -6.145, 23.041], [27.436, 0.363, 23.041], [28.18, -5.82, 23.041], [16.249, -5.928, 25.799], [14.19, -2.999, 25.799], [14.934, -9.182, 25.799], [19.622, -5.603, 25.799], [17.563, -2.674, 25.799], [18.308, -8.857, 25.799], [22.996, -5.277, 25.799], [20.937, -2.348, 25.799], [21.681, -8.532, 25.799], [26.369, -4.952, 25.799], [24.31, -2.023, 25.799], [22.252, 0.906, 25.799], [27.684, -1.698, 25.799], [25.625, 1.231, 25.799]]}, "work_of_adhesion_is_capped": "The calculated work to part is larger than the metal's own work of cohesion, so the work of adhesion is the latter. The work to part is the interface's, and a margin of under about 0.1 J/m² doesn't settle which would break first.", "run_times": ["search of a film's placings with PET-MAD (164 atoms): 115 s on 16 vCPUs (AMD EPYC).", "r²SCAN+rVV10 relaxation of a slab, 5 runs (56 to 164 atoms): 66 to 402 s each on 16 vCPUs (AMD EPYC)."]}